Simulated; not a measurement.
{"material": "amorphous Sc₀.₇Mg₀.₃O₁.₃₅ on SiGe₃", "family": "amorphous insulators on silicon, germanium and other cubic channels", "design": {"channel": "SiGe3", "host": "Sc", "guest": "Mg", "share": 0.3, "nitrogen": 0}, "what": "one cell of amorphous Sc₀.₇Mg₀.₃O₁.₃₅", "formula": "Mg14Sc34O65", "method": "Quenched from the melt with the learned potential PET-MAD, which also gave the vibrations, and relaxed with its cell in r²SCAN (our DFT code). The gap with vibrations is from one snapshot, so its difference from the gap at rest is noisy. A gap is at Γ. It passes over one filled level for every 20 anions, and up to as many empty ones that are spread over fewer than ten atoms. Our DFT code is version 0.2.0, and VASP is version 6.6.1, in our patched build r10. PET-MAD gives forces in two ways, as the gradient of its energy and by a quicker direct prediction, which needn't agree with it. This cell was quenched with the gradient, and the glasses in the method's own check against measurements with the direct forces. The optical permittivity is from r²SCAN in VASP.", "check_against_measurements": {"summary": "This method failed its check, against internal photoemission from one group on 12 channels and photoemission from seven groups on silicon. Between channels, a change in the insulator's conduction edge over the channel's valence edge was 0.68 eV off (root mean square), where 0.5 was allowed and predicting no change gives 0.70. A change of insulator was 0.69 eV off for electrons, against 0.64, and 0.87 for holes, against 0.92. Without silica, both were about twice as far off as predicting no change. Against internal photoemission, the conduction edges of insulators other than silica lay 0.5 eV too low on silicon, on average, and 0.5 eV too high on germanium. Barriers for holes were 0.7 eV too high on average, and Al₂O₃'s and HfO₂'s on silicon 0.9 to 2.3 eV too high. Nine of the alloy channels weren't compared, SiGe among them. The channel's gap, which the barrier for electrons subtracts, is unchecked, as are the density, the permittivity and the bonds.", "properties": {}}, "caveats": ["By our own rule, a cell is partly crystallised if its cations' strongest Bragg peak is over half a perfect crystal's. Glassy ones have 0.15 to 0.4 of it, and some lie between.", "The hybrid's gaps of these glasses can miss those of real films by about 2 eV either way. Silica's is 9.9 eV against a measured 8.9 (Afanas'ev and Stesmans, 2000)."], "quench_ps": 14.1, "partly_crystallised": false, "density_g_cm3": 3.481, "optical_permittivity_zz": 3.847, "gap_ev": {"r2scan": 4.319, "hse06": 5.386, "dielectric_dependent_pbe0": 6.224, "dielectric_dependent_pbe0_with_vibrations": 5.998}, "cations": {"Mg": {"anions_around": 4.786, "median_bond_angstrom": 2.035}, "Sc": {"anions_around": 5.853, "median_bond_angstrom": 2.103}}, "largest_force_left_ev_angstrom": 0.019, "structure_from_learned_potential": {"lattice_angstrom": [[11.191, 0.0, 0.0], [0.0, 11.191, 0.0], [0.0, 0.0, 11.191]], "sites_fractional": [["O", 0.7986, 0.1252, 0.7777], ["O", 0.9504, 0.897, 0.7281], ["O", 0.3419, 0.9176, 0.3124], ["O", 0.6196, 0.546, 0.9428], ["Sc", 0.1889, 0.0456, 0.0014], ["Sc", 0.7583, 0.9466, 0.4337], ["Mg", 0.5356, 0.0597, 0.6686], ["Sc", 0.6123, 0.5813, 0.7487], ["O", 0.4794, 0.2419, 0.2311], ["Sc", 0.9662, 0.0669, 0.8126], ["O", 0.949, 0.1439, 0.2236], ["Sc", 0.3813, 0.0749, 0.2189], ["Sc", 0.7907, 0.8154, 0.6919], ["O", 0.4739, 0.4836, 0.6745], ["O", 0.5487, 0.0161, 0.1831], ["Sc", 0.6948, 0.0656, 0.9023], ["Mg", 0.0044, 0.7797, 0.401], ["O", 0.2304, 0.3294, 0.6253], ["O", 0.0853, 0.2362, 0.4257], ["Mg", 0.3699, 0.7399, 0.3391], ["O", 0.7928, 0.5109, 0.4089], ["Mg", 0.0547, 0.0654, 0.4652], ["O", 0.5873, 0.2075, 0.9732], ["Sc", 0.5673, 0.3859, 0.004], ["O", 0.244, 0.3615, 0.3047], ["O", 0.1898, 0.0878, 0.2008], ["Sc", 0.0411, 0.3322, 0.5964], ["Sc", 0.418, 0.4082, 0.29], ["O", 0.1362, 0.3432, 0.0722], ["O", 0.0403, 0.2106, 0.7314], ["O", 0.6377, 0.7824, 0.0418], ["O", 0.8721, 0.2984, 0.5351], ["O", 0.19, 0.5875, 0.0764], ["Sc", 0.0321, 0.7352, 0.1479], ["O", 0.5193, 0.7445, 0.7493], ["O", 0.7851, 0.6548, 0.7979], ["O", 0.7677, 0.9217, 0.253], ["O", 0.4235, 0.9431, 0.6146], ["O", 0.9238, 0.382, 0.9381], ["Sc", 0.8954, 0.9854, 0.1487], ["Sc", 0.6375, 0.1739, 0.163], ["Sc", 0.5361, 0.8061, 0.5734], ["Sc", 0.1115, 0.5875, 0.719], ["Sc", 0.6043, 0.8561, 0.2152], ["O", 0.6781, 0.9323, 0.6054], ["O", 0.9625, 0.4798, 0.6685], ["O", 0.7284, 0.8811, 0.8565], ["O", 0.16, 0.5508, 0.506], ["Sc", 0.1076, 0.2517, 0.2286], ["O", 0.8487, 0.7956, 0.4808], ["Sc", 0.8492, 0.5211, 0.2378], ["Sc", 0.5696, 0.6222, 0.1084], ["Sc", 0.1687, 0.5559, 0.3314], ["O", 0.9284, 0.8488, 0.0142], ["O", 0.4536, 0.4776, 0.1246], ["O", 0.7188, 0.3466, 0.118], ["O", 0.6203, 0.1788, 0.5679], ["Sc", 0.2964, 0.7367, 0.0828], ["Mg", 0.8114, 0.4573, 0.5692], ["O", 0.1936, 0.0715, 0.5798], ["Sc", 0.7976, 0.7347, 0.9618], ["Sc", 0.4235, 0.1696, 0.9053], ["O", 0.7035, 0.1808, 0.3317], ["Mg", 0.2886, 0.4369, 0.0331], ["O", 0.3782, 0.123, 0.415], ["O", 0.9417, 0.3648, 0.2319], ["O", 0.3551, 0.5629, 0.356], ["Sc", 0.3457, 0.5547, 0.5454], ["O", 0.4519, 0.7376, 0.1806], ["O", 0.3604, 0.0585, 0.0368], ["O", 0.1613, 0.8547, 0.0489], ["Sc", 0.7234, 0.6744, 0.4184], ["Mg", 0.3368, 0.7384, 0.7554], ["O", 0.7038, 0.4224, 0.7062], ["O", 0.1639, 0.7685, 0.7277], ["Mg", 0.2367, 0.1667, 0.7135], ["O", 0.1345, 0.9841, 0.8317], ["O", 0.1579, 0.4468, 0.8554], ["O", 0.3731, 0.7696, 0.9284], ["O", 0.9931, 0.6273, 0.2993], ["Sc", 0.5358, 0.8446, 0.8958], ["Mg", 0.3226, 0.4152, 0.7709], ["Sc", 0.0694, 0.8201, 0.8776], ["Mg", 0.7892, 0.1603, 0.6077], ["Mg", 0.1723, 0.9124, 0.2674], ["Mg", 0.8481, 0.481, 0.8089], ["O", 0.0199, 0.6446, 0.8711], ["O", 0.6916, 0.6358, 0.2353], ["O", 0.1998, 0.73, 0.262], ["Sc", 0.8683, 0.2328, 0.3649], ["Mg", 0.1161, 0.9129, 0.6486], ["O", 0.8814, 0.07, 0.4787], ["O", 0.6014, 0.8211, 0.3968], ["Sc", 0.8768, 0.2669, 0.0777], ["O", 0.4056, 0.3633, 0.9213], ["O", 0.779, 0.1024, 0.0592], ["O", 0.1231, 0.8986, 0.4613], ["O", 0.3804, 0.7292, 0.5209], ["Mg", 0.5433, 0.2004, 0.408], ["Sc", 0.313, 0.9679, 0.485], ["O", 0.6657, 0.6641, 0.5861], ["O", 0.4506, 0.3504, 0.466], ["O", 0.0025, 0.8768, 0.2498], ["Sc", 0.544, 0.327, 0.638], ["O", 0.2856, 0.5781, 0.7155], ["O", 0.9053, 0.6108, 0.0792], ["Sc", 0.2722, 0.2588, 0.4655], ["Sc", 0.0902, 0.285, 0.9001], ["Sc", 0.0445, 0.5156, 0.9935], ["O", 0.5287, 0.0175, 0.8437], ["O", 0.0086, 0.1341, 0.9793], ["O", 0.429, 0.2093, 0.7198], ["O", 0.2394, 0.1876, 0.8852]]}, "structure_after_r2scan": {"lattice_angstrom": [[11.245, -0.334, -0.131], [-0.334, 11.115, 0.357], [-0.131, 0.357, 11.123]], "sites_fractional": [["O", 0.8045, 0.1282, 0.7763], ["O", 0.9521, 0.8986, 0.7245], ["O", 0.3423, 0.918, 0.3201], ["O", 0.6247, 0.5544, 0.9508], ["Sc", 0.1885, 0.0467, 0.001], ["Sc", 0.7539, 0.96, 0.4193], ["Mg", 0.5201, 0.0606, 0.6694], ["Sc", 0.6117, 0.5801, 0.7482], ["O", 0.4997, 0.2499, 0.2324], ["Sc", 0.9655, 0.0645, 0.8072], ["O", 0.9496, 0.1479, 0.2251], ["Sc", 0.3847, 0.0807, 0.2252], ["Sc", 0.7869, 0.8213, 0.6838], ["O", 0.4688, 0.4821, 0.6753], ["O", 0.5443, 0.0189, 0.1897], ["Sc", 0.6949, 0.0778, 0.9024], ["Mg", 0.9924, 0.7811, 0.3991], ["O", 0.2412, 0.3312, 0.6248], ["O", 0.0856, 0.236, 0.4245], ["Mg", 0.3693, 0.7396, 0.3363], ["O", 0.7799, 0.5135, 0.4139], ["Mg", 0.0562, 0.0626, 0.4634], ["O", 0.593, 0.2161, 0.9746], ["Sc", 0.5677, 0.3878, 0.0201], ["O", 0.2655, 0.3275, 0.2996], ["O", 0.1913, 0.0817, 0.2018], ["Sc", 0.0579, 0.3541, 0.578], ["Sc", 0.4223, 0.4103, 0.2931], ["O", 0.1219, 0.3327, 0.074], ["O", 0.0465, 0.2158, 0.7286], ["O", 0.6327, 0.7938, 0.036], ["O", 0.8814, 0.3026, 0.5319], ["O", 0.1906, 0.5687, 0.1044], ["Sc", 0.0206, 0.7436, 0.1433], ["O", 0.5219, 0.736, 0.7461], ["O", 0.7916, 0.6595, 0.7963], ["O", 0.7693, 0.9281, 0.241], ["O", 0.4145, 0.9222, 0.6315], ["O", 0.9249, 0.3813, 0.9371], ["Sc", 0.9029, 0.9941, 0.135], ["Sc", 0.6466, 0.1696, 0.1715], ["Sc", 0.5357, 0.8029, 0.5662], ["Sc", 0.1112, 0.5872, 0.7437], ["Sc", 0.6034, 0.8588, 0.2068], ["O", 0.6734, 0.9397, 0.5898], ["O", 0.9693, 0.4848, 0.6747], ["O", 0.7253, 0.8818, 0.8441], ["O", 0.1471, 0.5054, 0.4843], ["Sc", 0.1173, 0.2399, 0.2322], ["O", 0.843, 0.8028, 0.4764], ["Sc", 0.8357, 0.5186, 0.24], ["Sc", 0.5581, 0.6308, 0.1031], ["Sc", 0.1584, 0.5558, 0.3094], ["O", 0.925, 0.8511, 0.0064], ["O", 0.4478, 0.4795, 0.1218], ["O", 0.7301, 0.352, 0.1344], ["O", 0.6198, 0.1883, 0.5784], ["Sc", 0.291, 0.7323, 0.0789], ["Mg", 0.8176, 0.451, 0.5723], ["O", 0.2023, 0.0749, 0.5744], ["Sc", 0.7864, 0.7348, 0.9582], ["Sc", 0.4261, 0.1741, 0.9071], ["O", 0.7122, 0.1585, 0.3468], ["Mg", 0.2851, 0.4294, 0.0302], ["O", 0.3915, 0.1168, 0.4242], ["O", 0.9508, 0.3793, 0.2363], ["O", 0.3444, 0.557, 0.3504], ["Sc", 0.3313, 0.5383, 0.54], ["O", 0.4456, 0.7422, 0.177], ["O", 0.3593, 0.0616, 0.0424], ["O", 0.1597, 0.8491, 0.0379], ["Sc", 0.7177, 0.6775, 0.4166], ["Mg", 0.3388, 0.7432, 0.7354], ["O", 0.7038, 0.4277, 0.7077], ["O", 0.1631, 0.7702, 0.7295], ["Mg", 0.2228, 0.1601, 0.7233], ["O", 0.1419, 0.9937, 0.8218], ["O", 0.1703, 0.4526, 0.8741], ["O", 0.373, 0.7565, 0.9232], ["O", 0.9845, 0.6331, 0.3], ["Sc", 0.5356, 0.8432, 0.8829], ["Mg", 0.3234, 0.4169, 0.7748], ["Sc", 0.0685, 0.8217, 0.8739], ["Mg", 0.7868, 0.1557, 0.6034], ["Mg", 0.1735, 0.9097, 0.2735], ["Mg", 0.85, 0.4878, 0.8093], ["O", 0.031, 0.6417, 0.8902], ["O", 0.6816, 0.6369, 0.2316], ["O", 0.1971, 0.7338, 0.2568], ["Sc", 0.8833, 0.2333, 0.3705], ["Mg", 0.1157, 0.9162, 0.649], ["O", 0.8877, 0.0694, 0.485], ["O", 0.598, 0.8183, 0.3885], ["Sc", 0.8812, 0.2765, 0.0882], ["O", 0.4126, 0.3641, 0.9251], ["O", 0.7808, 0.1139, 0.0589], ["O", 0.1209, 0.8971, 0.4616], ["O", 0.3763, 0.7221, 0.5155], ["Mg", 0.554, 0.2049, 0.4128], ["Sc", 0.3124, 0.9583, 0.4899], ["O", 0.6615, 0.6718, 0.5864], ["O", 0.4573, 0.3498, 0.4688], ["O", 0.0031, 0.8817, 0.2425], ["Sc", 0.5417, 0.3299, 0.641], ["O", 0.2776, 0.5779, 0.702], ["O", 0.8981, 0.6078, 0.0797], ["Sc", 0.2817, 0.2439, 0.4759], ["Sc", 0.0839, 0.2866, 0.8962], ["Sc", 0.0398, 0.5074, 0.0172], ["O", 0.5299, 0.0222, 0.8481], ["O", 0.0104, 0.1167, 0.9781], ["O", 0.4232, 0.2021, 0.7199], ["O", 0.2384, 0.2014, 0.8921]]}, "run_times": ["r²SCAN and HSE06 on the channel's crystal in our DFT code (8 atoms): 227 s on 16 vCPUs (AMD EPYC).", "melt and quench of the insulator on the channel with PET-MAD, 10 runs (238 atoms): 655 to 1,676 s each on 16 vCPUs (AMD EPYC, Intel Xeon).", "r²SCAN relaxation of the stack in our DFT code, 10 runs (238 atoms): 207 to 907 s each on 16 vCPUs (AMD EPYC, Intel Xeon).", "melt, quench and vibrations of the glass with PET-MAD, on its energy's gradient, 6 runs (113 atoms): 3,272 to 5,153 s each on 4 vCPUs (AMD EPYC, Intel Xeon).", "r²SCAN relaxation of the glass in our DFT code, 6 runs (113 atoms): 91 to 219 s each on 16 vCPUs (AMD EPYC).", "levels of the glass in our DFT code, once with HSE06 and twice with dielectric-dependent PBE0, 6 runs (113 atoms): 243 to 772 s each on 16 vCPUs (AMD EPYC, Intel Xeon)."]}